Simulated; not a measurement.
{"formula": "LiCa2AcSe4", "space_group": "P2/m", "property": "electric field gradients and quadrupole couplings", "method": {"name": "r²SCAN+rVV10", "program": "dft", "known_error": "In our tests on 74 crystals, 83 quadrupole couplings of various elements lay typically 10% from the measured ones, and within 25% four times in five, though small ones can be far off."}, "notes": ["The gradients are for atoms at rest. Vzz is the tensor's principal value of largest size. A coupling is the size of eQVzz/h, for the isotope's tabulated quadrupole moment Q (Stone, IAEA, INDC(NDS)-0833, 2021). A site's number counts its element's sites in the structure's order.", "We haven't compared a gradient at Ac with measurement, so the known error doesn't cover it.", "The values leave out spin–orbit coupling.", "The remaining notes are on the crystal's structure and ground state.", "The gap in r²SCAN+rVV10 is typically 20 to 30% too narrow, by our tests."], "structure": {"cell": {"a": 7.22, "b": 4.297, "c": 7.389, "beta": 108.92}, "sites": [["Li", "1a", 0, 0, 0], ["Ca", "1f", 0, 0.5, 0.5], ["Ca", "1g", 0.5, 0, 0.5], ["Ac", "1e", 0.5, 0.5, 0], ["Se", "2m", 0.2379, 0, 0.7423], ["Se", "2n", 0.2479, 0.5, 0.258]], "relaxed_in": "r²SCAN+rVV10", "starting_structure": "a calculated one from the Alexandria database"}, "values": {"sites": {"Li": {"Vzz_1e21_V_per_m2": 0.023, "asymmetry": 0.09, "Vzz_axis": "at 28° to its shortest bond (to Se)", "isotope": "7Li", "quadrupole_coupling_size_MHz": 0.022, "highest_NQR_line_MHz": 0.011}, "Ca1": {"Vzz_1e21_V_per_m2": -1.37, "asymmetry": 0.28, "isotope": "43Ca", "quadrupole_coupling_size_MHz": 1.35, "highest_NQR_line_MHz": 0.287}, "Ca2": {"Vzz_1e21_V_per_m2": 0.57, "asymmetry": 0.48, "isotope": "43Ca", "quadrupole_coupling_size_MHz": 0.565, "highest_NQR_line_MHz": 0.118}, "Ac": {"Vzz_1e21_V_per_m2": -10.9, "asymmetry": 0.21}, "Se1": {"Vzz_1e21_V_per_m2": 0.84, "asymmetry": 0.09}, "Se2": {"Vzz_1e21_V_per_m2": -3.47, "asymmetry": 0.22}}}, "ground_state": {"method": "r²SCAN+rVV10", "program": "dft", "energy_above_hull_meV_per_atom": 66, "magnetic_order": "none"}, "run_times": {"this_property": ["r²SCAN+rVV10 single point with electric field gradients (8 atoms, 180 k-points): 48 s on 4 vCPUs (Intel Xeon)."]}}